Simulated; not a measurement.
{"formula": "Cu6TaVSe8", "space_group": "P-4m2", "property": "electric field gradients and quadrupole couplings", "method": {"name": "r²SCAN", "program": "dft", "known_error": "In our tests on 74 crystals, 83 quadrupole couplings of various elements lay typically 10% from the measured ones, and within 25% four times in five, though small ones can be far off."}, "notes": ["The gradients are for atoms at rest. Vzz is the tensor's principal value of largest size. A coupling is the size of eQVzz/h, for the isotope's tabulated quadrupole moment Q (Stone, IAEA, INDC(NDS)-0833, 2021). A site's number counts its element's sites in the structure's order.", "Spin–orbit coupling is left out, which can move the gradients at and beside Ta. In our tests it moved some heavy elements' by next to nothing, and Bi's in Bi₂Se₃ by over half.", "The remaining notes are on the crystal's structure and ground state.", "r²SCAN puts Cu's and Ag's filled d levels too high, so such a compound's gap is typically 0.6 to 1.1 eV too narrow, and can close."], "values": {"sites": {"Cu1": {"Vzz_1e21_V_per_m2": -1.52, "asymmetry": 0.0, "Vzz_axis": "along c", "isotope": "63Cu", "quadrupole_coupling_size_MHz": 8.09, "highest_NQR_line_MHz": 4.04}, "Cu2": {"Vzz_1e21_V_per_m2": -1.5, "asymmetry": 0.0, "Vzz_axis": "along c", "isotope": "63Cu", "quadrupole_coupling_size_MHz": 7.96, "highest_NQR_line_MHz": 3.98}, "Cu3": {"Vzz_1e21_V_per_m2": -1.56, "asymmetry": 0.5, "Vzz_axis": "at right angles to c", "isotope": "63Cu", "quadrupole_coupling_size_MHz": 8.29, "highest_NQR_line_MHz": 4.32}, "Ta": {"Vzz_1e21_V_per_m2": -1.04, "asymmetry": 0.0, "isotope": "181Ta", "quadrupole_coupling_size_MHz": 79.5, "highest_NQR_line_MHz": 17.0}, "V": {"Vzz_1e21_V_per_m2": 0.24, "asymmetry": 0.0, "isotope": "51V", "quadrupole_coupling_size_MHz": 0.307, "highest_NQR_line_MHz": 0.066}, "Se1": {"Vzz_1e21_V_per_m2": -3.29, "asymmetry": 0.02}, "Se2": {"Vzz_1e21_V_per_m2": -7.58, "asymmetry": 0.02}}}, "structure": {"cell": {"a": 7.95, "c": 5.623}, "sites": [["Cu", "1a", 0, 0, 0], ["Cu", "1b", 0.5, 0.5, 0], ["Cu", "4i", 0.2479, 0.2479, 0.5], ["Ta", "1c", 0.5, 0.5, 0.5], ["V", "1d", 0, 0, 0.5], ["Se", "4j", 0.2406, 0, 0.2583], ["Se", "4k", 0.2486, 0.5, 0.2498]], "relaxed_in": "r²SCAN", "starting_structure": "a calculated one from the Materials Project"}, "ground_state": {"method": "r²SCAN", "program": "dft", "energy_above_hull_meV_per_atom": 0, "magnetic_order": "none"}, "notes_on_the_results": {"notes": ["By Löwdin's projections, Cu1's d orbitals hold 9.73 electrons, and dxy + dx²−y² − (dxz + dyz)/2 − dz² is +0.02, with z along the axis of Vzz; Cu2's d orbitals hold 9.75 electrons, and dxy + dx²−y² − (dxz + dyz)/2 − dz² is +0.03, with z along the axis of Vzz; Cu3's d orbitals hold 9.74 electrons, and dxy + dx²−y² − (dxz + dyz)/2 − dz² is +0.03, with z along the axis of Vzz. These counts move charge from anions to cations, so they compare only between sites with like neighbours, and to about 0.03 electron. A positive imbalance makes Vzz more positive, but uneven p orbitals, which aren't counted, often outweigh it."]}, "run_times": {"this_property": ["r²SCAN single point with electric field gradients (16 atoms, 175 k-points): 72 s on 4 vCPUs (AMD EPYC).", "r²SCAN single point (16 atoms, 175 k-points): 88 s on 4 vCPUs (AMD EPYC).", "Together these used 11 vCPU-minutes."]}}